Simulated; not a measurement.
{"material": "Zr₆FeAl₂ on β-Ga₂O₃(100)", "family": "contacts to zinc oxide and gallium oxide", "design": {"semiconductor": "beta-Ga2O3", "face": "(100)", "contact": "Zr6FeAl2"}, "name": "Zr₆FeAl₂ on β-Ga₂O₃(100)", "semiconductor": "beta-Ga2O3", "semiconductor_face": "(100)", "contact": "Zr6FeAl2", "contact_structure": "relaxed from COD 8104156", "contact_space_group": "P-62m", "spin": "none, so any magnetic order is left out", "terminating_element": null, "segregated_element": null, "method": "Periodic cells of alternating semiconductor and contact, each with two interfaces and its own orientation of the contact, which takes the strain. The learned potential PET-MAD chose each cell's endings and arrangement. The DFT code then relaxed all but the semiconductor's middle in r²SCAN (PAW, 480 eV). A barrier joins r²SCAN's Fermi level to the bulk's HSE06 band edges through the electrostatic potential in that middle. It and the interface energy are means of the cell's two interfaces. The interface energy is against the bulk semiconductor and the strained contact, whose strain energy is the learned potential's, at the chemical potentials given, which are in the middle of any range that is left free, and against the pure element for any added atoms. That with no reservoir has each cell at the potentials that favour it least, of those that the two crystals allow. A relaxation has settled once its forces are under 0.12 eV/Å and the next step promises under 0.03 eV, or once they are under 0.35 eV/Å and two steps have gained under 0.03 eV.", "check_against_measurements": {"summary": "This method failed its comparison with measurements on such contacts. Against published electron barriers of 28 contacts on ZnO and β-Ga₂O₃, it was 0.57 eV off (root mean square), and 0.28 eV too low on average. The difference between two contacts was 0.75 eV off, which is worse than the 0.25 eV of predicting none, as it makes barriers vary with the metal far more than measured ones do. Compounds and interface energies are unchecked. That comparison came before the search was made to favour stoichiometric faces, and a rerun of most of its cases was still worse than predicting none. The calculated gaps of ZnO and β-Ga₂O₃ are only 2.50 and 4.19 eV, against a measured 3.35 (as quoted in Allen's thesis, University of Canterbury, 2008) and 4.88 (as quoted by Mock et al., Physical Review B 96, 245205, 2017), so hole barriers are probably too low. So these values are this method's, and aren't known to be a real contact's.", "properties": {}}, "notes": ["every interface is clean and at 0 K; the search lets the outer 3 to 4 Å of each crystal mix, which for a reactive metal can take up most or all of the contact, as that may be only 11 Å thick", "the search is short and can miss the lowest arrangement, and the barriers have no image lowering or band bending", "the k-mesh is shifted to leave out the zone's centre, so states at a band's very edge aren't sampled; a negative barrier means that the Fermi level lies in the band, and its size is rough", "in choosing the cells, any more or less O than a stoichiometric face has was priced at whichever end of the semiconductor's range of chemical potentials favours it least"], "caution": "Some of these results are doubtful; see the notes after them.", "electron_barrier_eV": 0.04, "hole_barrier_eV": 4.14, "hse06_band_gap_eV": 4.19, "interface_energy_J_per_m2": -3.28, "interface_energy_with_no_reservoir_J_per_m2": -2.21, "values_are": "means over the cells", "cells_without_a_result": 0, "barrier_standard_error_eV": 0.27, "barrier_standard_error_is": "from the 0.27 eV by which such a contact's cells usually scatter", "chemical_potentials_against_the_elements_eV": {"Ga": -2.61, "O": -1.74, "Zr": -0.14, "Fe": -0.82, "Al": -0.41}, "cells": [{"contact_face": "(10-10)", "contact_strains_percent": [6.3, -6.0], "area_angstrom2": 52.9, "formula": "Al8Fe4Ga54O85Zr23", "electron_barrier_eV": 0.04, "hole_barrier_eV": 4.14, "interface_energy_J_per_m2": -3.28, "k_mesh": [4, 4, 1], "largest_force_eV_per_angstrom": 0.1, "relaxation_settled": true, "thickest_mixed_layer_angstrom": 3.2, "contact_atoms": 35, "contact_atoms_over_3.6_angstrom_from_the_semiconductors": 11, "structure_from_the_learned_potential": {"lattice_angstrom": [[3.038, 5.808, 0.0], [-6.077, 5.808, 0.0], [0.612, -3.043, 41.952]], "species": ["Zr", "Zr", "Al", "Al", "Zr", "Zr", "Fe", "Fe", "Ga", "Ga", "Zr", "Zr", "Zr", "Zr", "O", "O", "O", "O", "O", "O", "Zr", "O", "O", "O", "O", "O", "Ga", "Ga", "O", "Ga", "Ga", "Ga", "Ga", "O", "O", "O", "O", "O", "O", "Ga", "Ga", "Ga", "Ga", "Ga", "O", "Ga", "O", "O", "O", "O", "O", "O", "O", "O", "O", "O", "O", "Ga", "Ga", "Ga", "Ga", "Ga", "Ga", "O", "O", "O", "O", "O", "O", "Ga", "Ga", "Ga", "Ga", "Ga", "Ga", "O", "O", "O", "O", "O", "O", "O", "O", "O", "O", "O", "O", "Ga", "Ga", "Ga", "Ga", "Ga", "Ga", "O", "O", "O", "O", "O", "O", "Ga", "Ga", "Ga", "Ga", "Ga", "Ga", "O", "O", "O", "O", "O", "O", "O", "O", "O", "O", "O", "O", "Ga", "Ga", "Ga", "Ga", "Ga", "Ga", "O", "O", "O", "O", "O", "O", "Ga", "Ga", "Ga", "Ga", "Ga", "Ga", "O", "O", "O", "O", "O", "O", "O", "Ga", "O", "O", "Zr", "Al", "O", "Al", "Zr", "O", "Ga", "Ga", "O", "O", "Ga", "Zr", "Zr", "Al", "Al", "Zr", "Zr", "Fe", "Fe", "Zr", "Zr", "Zr", "Zr", "Zr", "Zr", "Al", "Al", "Zr", "Zr"], "cartesian_positions_angstrom": [[0.242, 3.51, -17.977], [1.473, 6.623, -17.822], [-2.954, 10.272, -17.623], [-4.486, 6.695, -17.427], [-0.475, 9.062, -16.81], [-1.562, 5.906, -16.721], [-1.27, 3.336, -16.023], [1.096, 4.579, -15.972], [-3.239, 8.433, -15.895], [0.607, 7.025, -15.338], [0.269, 1.803, -14.852], [-1.57, 4.113, -13.637], [1.476, 4.666, -13.584], [-1.522, 7.403, -13.476], [0.084, 0.169, -13.46], [-2.892, 5.831, -13.44], [-0.287, 5.704, -13.057], [0.136, 3.005, -13.064], [-2.854, 9.076, -12.883], [-3.266, 3.162, -12.815], [-4.52, 4.914, -12.709], [-1.544, 7.417, -11.121], [1.519, 4.233, -11.102], [-1.545, 4.177, -11.085], [-4.538, 7.305, -11.078], [-1.497, 1.576, -11.049], [0.012, 2.82, -10.973], [-3.118, 8.674, -10.872], [-4.559, 4.363, -10.786], [-2.959, 2.804, -10.802], [-1.503, 5.776, -10.12], [1.509, 5.803, -10.072], [-4.554, 5.967, -9.766], [-0.014, 5.854, -9.068], [0.02, 2.891, -9.005], [-2.94, 5.892, -8.983], [-0.077, 0.068, -8.961], [-3.06, 8.692, -8.967], [-3.037, 2.877, -8.93], [-1.486, 2.911, -7.896], [-1.535, 8.717, -7.886], [1.501, 2.935, -7.875], [-0.004, 5.756, -7.058], [-3.009, 5.731, -7.023], [-4.558, 4.553, -7.093], [3.018, 5.745, -7.012], [-1.497, 4.52, -7.032], [1.503, 4.535, -7.014], [-4.557, 7.146, -6.935], [1.515, 7.152, -6.91], [-1.513, 7.15, -6.905], [-3.044, 5.954, -5.082], [0.008, 0.148, -5.075], [-0.001, 5.958, -5.081], [-3.038, 8.578, -4.931], [0.0, 2.77, -4.931], [0.0, 8.578, -4.931], [-1.519, 7.369, -4.864], [-4.557, 7.369, -4.864], [-1.519, 1.561, -4.864], [-3.038, 4.38, -4.054], [-3.038, 10.188, -4.054], [0.0, 4.38, -4.054], [-1.519, 4.423, -3.02], [-4.557, 4.423, -3.02], [1.519, 4.423, -3.02], [-1.519, 7.234, -2.931], [-4.557, 7.234, -2.931], [1.519, 7.234, -2.931], [0.0, 7.276, -1.897], [-3.038, 7.276, -1.897], [0.0, 1.469, -1.897], [-1.519, 4.288, -1.087], [-1.519, 10.096, -1.087], [1.519, 4.288, -1.087], [0.0, 3.079, -1.02], [-3.038, 3.079, -1.02], [-3.038, 8.886, -1.02], [0.0, 5.69, -0.913], [-3.038, 5.69, -0.913], [-3.038, 11.498, -0.913], [-1.519, 4.504, 0.913], [-4.557, 4.504, 0.913], [1.519, 4.504, 0.913], [-1.519, 7.116, 1.02], [-4.557, 7.116, 1.02], [1.519, 7.116, 1.02], [0.0, 5.907, 1.087], [-3.038, 5.907, 1.087], [0.0, 0.099, 1.087], [-1.519, 2.918, 1.897], [-1.519, 8.726, 1.897], [1.519, 2.918, 1.897], [0.0, 2.961, 2.931], [-3.038, 2.961, 2.931], [-3.038, 8.769, 2.931], [0.0, 5.772, 3.02], [-3.038, 5.772, 3.02], [-3.038, 11.58, 3.02], [1.519, 5.814, 4.054], [-1.519, 5.814, 4.054], [-4.557, 5.814, 4.054], [0.0, 2.826, 4.864], [0.0, 8.634, 4.864], [-3.038, 8.634, 4.864], [-4.557, 7.424, 4.931], [-1.519, 1.616, 4.931], [-1.519, 7.424, 4.931], [1.511, 4.234, 5.075], [-1.518, 4.233, 5.076], [-1.513, 10.039, 5.071], [-3.045, 8.86, 6.894], [0.01, 3.046, 6.915], [-3.042, 3.037, 6.925], [-3.05, 11.466, 6.974], [-3.038, 5.63, 7.022], [0.009, 5.641, 7.042], [-1.511, 4.434, 7.032], [-4.575, 4.448, 7.031], [1.528, 4.443, 7.06], [-3.028, 7.267, 7.81], [-0.022, 1.451, 7.833], [-0.001, 7.257, 7.877], [-4.556, 7.24, 8.865], [-1.544, 7.305, 8.909], [1.53, 7.268, 8.943], [-1.497, 4.308, 8.995], [-1.586, 10.18, 9.015], [1.583, 4.365, 9.086], [-3.055, 4.342, 9.911], [0.017, 4.401, 10.04], [-3.013, 10.165, 10.169], [-4.575, 7.359, 10.717], [-1.611, 1.64, 10.838], [-1.505, 7.334, 10.824], [-0.032, 6.016, 10.934], [0.014, 2.745, 10.947], [-0.078, 8.656, 11.0], [-3.031, 5.899, 10.997], [-3.073, 8.512, 11.062], [-5.826, 5.883, 11.322], [1.495, 7.199, 12.736], [-2.715, 5.456, 12.807], [-1.587, 6.956, 12.941], [-4.094, 6.788, 13.593], [0.016, 0.356, 13.534], [0.036, 6.907, 13.638], [-2.268, 10.032, 14.084], [-3.59, 4.169, 14.621], [-2.839, 8.027, 14.659], [-0.51, 8.216, 14.741], [-0.271, 2.718, 15.254], [0.877, 5.297, 15.298], [-2.106, 6.792, 16.225], [-3.401, 4.318, 16.39], [1.756, 3.526, 16.73], [-0.123, 7.853, 16.846], [-1.315, 4.811, 17.02], [-0.231, 2.212, 17.812], [1.436, 5.767, 17.891], [-3.222, 7.284, 18.048], [-1.812, 10.316, 18.035], [-3.187, 5.409, 19.807], [-1.579, 8.434, 19.606], [-0.018, 0.75, 20.17], [1.36, 3.679, 19.809], [-0.595, 6.164, 19.891], [-2.026, 3.236, 19.857], [-1.749, 10.107, 21.572], [-3.295, 7.303, 21.491], [1.314, 5.344, 22.166], [-0.034, 2.667, 22.271], [-1.689, 4.903, 22.727], [0.024, 7.764, 22.522]]}, "structure_relaxed_in_r2scan": {"lattice_angstrom": [[3.038, 5.808, 0.0], [-6.077, 5.808, 0.0], [0.752, -2.74, 41.954]], "species": ["Zr", "Zr", "Al", "Al", "Zr", "Zr", "Fe", "Fe", "Ga", "Ga", "Zr", "Zr", "Zr", "Zr", "O", "O", "O", "O", "O", "O", "Zr", "O", "O", "O", "O", "O", "Ga", "Ga", "O", "Ga", "Ga", "Ga", "Ga", "O", "O", "O", "O", "O", "O", "Ga", "Ga", "Ga", "Ga", "Ga", "O", "Ga", "O", "O", "O", "O", "O", "O", "O", "O", "O", "O", "O", "Ga", "Ga", "Ga", "Ga", "Ga", "Ga", "O", "O", "O", "O", "O", "O", "Ga", "Ga", "Ga", "Ga", "Ga", "Ga", "O", "O", "O", "O", "O", "O", "O", "O", "O", "O", "O", "O", "Ga", "Ga", "Ga", "Ga", "Ga", "Ga", "O", "O", "O", "O", "O", "O", "Ga", "Ga", "Ga", "Ga", "Ga", "Ga", "O", "O", "O", "O", "O", "O", "O", "O", "O", "O", "O", "O", "Ga", "Ga", "Ga", "Ga", "Ga", "Ga", "O", "O", "O", "O", "O", "O", "Ga", "Ga", "Ga", "Ga", "Ga", "Ga", "O", "O", "O", "O", "O", "O", "O", "Ga", "O", "O", "Zr", "Al", "O", "Al", "Zr", "O", "Ga", "Ga", "O", "O", "Ga", "Zr", "Zr", "Al", "Al", "Zr", "Zr", "Fe", "Fe", "Zr", "Zr", "Zr", "Zr", "Zr", "Zr", "Al", "Al", "Zr", "Zr"], "cartesian_positions_angstrom": [[-0.152, 3.395, -18.008], [1.21, 6.515, -17.896], [-3.28, 10.115, -17.56], [-4.83, 6.614, -17.392], [-0.773, 8.91, -16.534], [-1.928, 5.772, -16.697], [-1.518, 3.043, -15.955], [0.838, 4.29, -15.852], [-3.453, 8.232, -15.862], [0.374, 6.676, -15.408], [0.088, 1.712, -14.795], [-1.564, 4.116, -13.622], [1.436, 4.502, -13.555], [-1.515, 7.434, -13.456], [-0.014, 0.09, -13.432], [-2.862, 5.812, -13.375], [-0.238, 5.704, -13.088], [0.055, 2.933, -12.95], [-2.91, 8.965, -12.809], [-3.172, 3.06, -12.694], [-4.531, 4.806, -12.938], [-1.546, 7.408, -11.032], [1.5, 4.241, -11.028], [-1.512, 4.19, -10.993], [-4.553, 7.394, -10.942], [-1.497, 1.587, -10.904], [0.001, 2.829, -10.924], [-3.104, 8.695, -10.849], [-4.564, 4.349, -10.89], [-2.963, 2.828, -10.777], [-1.51, 5.788, -10.07], [1.508, 5.795, -10.018], [-4.558, 5.912, -9.86], [-0.018, 5.848, -8.989], [0.01, 2.909, -8.92], [-2.984, 5.859, -8.949], [-0.038, 0.025, -8.927], [-3.044, 8.721, -8.909], [-3.051, 2.906, -8.877], [-1.5, 2.923, -7.872], [-1.536, 8.734, -7.85], [1.508, 2.934, -7.861], [-0.004, 5.743, -7.046], [-3.021, 5.732, -7.022], [-4.558, 4.538, -6.971], [3.024, 5.738, -7.011], [-1.51, 4.519, -6.955], [1.507, 4.525, -6.95], [-4.553, 7.148, -6.876], [1.514, 7.153, -6.868], [-1.517, 7.152, -6.863], [-3.044, 5.965, -5.038], [-0.001, 0.159, -5.035], [-0.005, 5.967, -5.038], [-3.038, 8.578, -4.931], [0.0, 2.77, -4.931], [0.0, 8.578, -4.931], [-1.519, 7.369, -4.864], [-4.557, 7.369, -4.864], [-1.519, 1.561, -4.864], [-3.038, 4.38, -4.054], [-3.038, 10.188, -4.054], [0.0, 4.38, -4.054], [-1.519, 4.423, -3.02], [-4.557, 4.423, -3.02], [1.519, 4.423, -3.02], [-1.519, 7.234, -2.931], [-4.557, 7.234, -2.931], [1.519, 7.234, -2.931], [0.0, 7.276, -1.897], [-3.038, 7.276, -1.897], [0.0, 1.469, -1.897], [-1.519, 4.288, -1.087], [-1.519, 10.096, -1.087], [1.519, 4.288, -1.087], [0.0, 3.079, -1.02], [-3.038, 3.079, -1.02], [-3.038, 8.886, -1.02], [0.0, 5.69, -0.913], [-3.038, 5.69, -0.913], [-3.038, 11.498, -0.913], [-1.519, 4.504, 0.913], [-4.557, 4.504, 0.913], [1.519, 4.504, 0.913], [-1.519, 7.116, 1.02], [-4.557, 7.116, 1.02], [1.519, 7.116, 1.02], [0.0, 5.907, 1.087], [-3.038, 5.907, 1.087], [0.0, 0.099, 1.087], [-1.519, 2.918, 1.897], [-1.519, 8.726, 1.897], [1.519, 2.918, 1.897], [0.0, 2.961, 2.931], [-3.038, 2.961, 2.931], [-3.038, 8.769, 2.931], [0.0, 5.772, 3.02], [-3.038, 5.772, 3.02], [-3.038, 11.58, 3.02], [1.519, 5.814, 4.054], [-1.519, 5.814, 4.054], [-4.557, 5.814, 4.054], [0.0, 2.826, 4.864], [0.0, 8.634, 4.864], [-3.038, 8.634, 4.864], [-4.557, 7.424, 4.931], [-1.519, 1.616, 4.931], [-1.519, 7.424, 4.931], [1.512, 4.226, 5.034], [-1.521, 4.226, 5.036], [-1.513, 10.031, 5.032], [-3.04, 8.853, 6.856], [0.011, 3.05, 6.867], [-3.045, 3.033, 6.886], [-3.042, 11.47, 6.915], [-3.04, 5.645, 6.952], [0.008, 5.654, 6.982], [-1.515, 4.446, 7.025], [-4.568, 4.447, 7.029], [1.53, 4.452, 7.048], [-3.028, 7.262, 7.813], [-0.014, 1.448, 7.808], [0.0, 7.251, 7.889], [-4.561, 7.246, 8.829], [-1.547, 7.297, 8.885], [1.547, 7.278, 8.889], [-1.52, 4.336, 8.949], [-1.574, 10.194, 8.973], [1.577, 4.347, 9.001], [-3.058, 4.338, 9.929], [0.013, 4.359, 9.989], [-3.027, 10.187, 10.12], [-4.57, 7.345, 10.709], [-1.561, 1.532, 10.839], [-1.471, 7.322, 10.839], [0.01, 5.997, 10.78], [0.024, 2.739, 10.906], [-0.029, 8.613, 10.91], [-3.106, 5.899, 10.988], [-3.063, 8.522, 10.955], [-5.965, 5.955, 11.188], [1.385, 7.231, 12.753], [-2.844, 5.632, 12.889], [-1.532, 6.933, 12.776], [-4.199, 7.021, 13.488], [-0.09, 0.55, 13.668], [-0.062, 7.013, 13.725], [-2.42, 10.22, 14.15], [-3.738, 4.253, 14.64], [-3.143, 8.268, 14.806], [-0.721, 8.316, 14.743], [-0.404, 2.958, 15.255], [0.738, 5.446, 15.394], [-2.394, 6.975, 16.232], [-3.617, 4.464, 16.405], [1.587, 3.696, 16.849], [-0.243, 7.989, 16.906], [-1.544, 5.004, 17.073], [-0.405, 2.378, 17.81], [1.28, 5.918, 17.954], [-3.379, 7.435, 18.119], [-1.956, 10.46, 18.071], [-3.336, 5.589, 19.895], [-1.736, 8.612, 19.713], [-0.155, 0.958, 20.152], [1.172, 3.802, 19.852], [-0.786, 6.35, 19.915], [-2.208, 3.406, 19.899], [-1.904, 10.32, 21.64], [-3.46, 7.497, 21.538], [1.165, 5.568, 22.145], [-0.215, 2.849, 22.28], [-1.845, 5.065, 22.783], [-0.13, 7.968, 22.621]]}}], "notes_on_the_results": {"notes": ["in cell 1 one or more of the contact's atoms have at least four O neighbours, as in their oxide, which the mixed layer's thickness can miss; the barrier is that of this reacted interface", "at electron barriers under 0.31 eV the Fermi level is inside r²SCAN's own conduction band, whose electrons may hold the barrier up", "in its cell the two crystals have mixed, so the interface isn't abrupt: the barrier there is that of the mixed layer found, and not of the contact's own crystal and face, and the interface energy includes the heat of that reaction, as far as this thin cell and short search let it go", "the search could add or remove atoms at the chemical potentials given, as if from a reservoir, and the interface energy includes what that gained; had the two crystals been their only source, with pure elements left over, the same cells would give −2.21 J/m², or less if those elements reacted in turn", "the valence edge is the highest level on the k-mesh, without spin–orbit coupling, so the gap and the hole barrier may be a little over this method's converged values"]}, "run_times": ["structure search with the learned potential PET-MAD (174 atoms): 720 s on 16 vCPUs (AMD EPYC).", "r²SCAN relaxation (174 atoms): 478 s on 16 vCPUs (Intel Xeon).", "r²SCAN single point (174 atoms): 1,870 s on 16 vCPUs (Intel Xeon)."]}